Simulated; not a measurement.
{"material": "amorphous B₀.₉Al₀.₁O₁.₅ on monolayer WS₂", "family": "amorphous insulators on monolayer channels", "design": {"channel": "WS2", "host": "B", "guest": "Al", "share": 0.1, "nitrogen": 0}, "what": "one periodic stack of amorphous B₀.₉Al₀.₁O₁.₅ and monolayer WS₂, with two interfaces", "formula": "Al6W12B52H8O91S24", "method": "A stack is periodic, with one perfect trigonal prismatic sheet of 12 formula units between the two faces of a film of the insulator. The film was melted and quenched alone by the learned potential PET-MAD, with every mass set to 25 u, and four hydrogens on each face, which extra anions balance (two H₂O in an oxide). Restraints kept it within 21 Å, the anions apart, and each hydrogen on an anion near its face. That potential, with D3's dispersion, laid the sheet on the film and set the stack's height. Then r²SCAN+rVV10 relaxed its atoms for up to about eight steps at Γ, and r²SCAN at one other k-point lined up the sheet and the film's middle by the potentials at their atoms. The insulator's edges are medians over 6 cells of the glass alone, which PET-MAD quenched and r²SCAN relaxed. They are from PBE0 with 1/ε∞ of exact exchange, in one snapshot of PET-MAD's zero-point and 300 K vibrations. The sheet is cut from the 2H crystal, as r²SCAN+rVV10 relaxes that. Its edges are the free sheet's in HSE06, each moved as spin–orbit coupling moves r²SCAN's. The code is our DFT code, but for the crystal, the spin–orbit shifts and the glass's ε∞, which are VASP's. VASP is version 6.6.1, in our patched build r9 for the channel, and its unpatched build for the permittivity. Stacks and cells of the glass are tested by their structures, with limits of our own, and those that fail are left out of the means. A stack fails if its film flew apart in the melt, if its film is polarised, if it holds a molecule of N₂, or if it partly crystallised. A cell of the glass fails for either of the last two reasons, and also counts as partly crystallised if neighbouring cations' bond-order vectors q₆ overlap by over 0.5 on average. One with a bond between two anions is also run in r²SCAN on 2×2×2 k-points, and fails unless it has a gap of at least 0.5 eV there. Any that fail several tests are counted under only one. The method's own check against measurements was made without these tests. A film counts as polarised if its ions' formal charges, such as −2 for O, add up to a dipole of over 15 e Å, or if its potential varies by over 1 eV with depth. That potential is r²SCAN's at the atoms, less the bulk glass's, averaged over each of six layers 3 Å deep, and without the part that the two surfaces share in the median of this design's films. In 1 of the 6 cells of the glass that count, the conduction edge passes over a different number of empty levels in the snapshot than at rest, so its shift with the vibrations is partly a change of level.", "check_against_measurements": {"summary": "This method failed its check, against 20 barriers for holes by photoemission on MoS₂ and WS₂ of one or more layers. A change of insulator was 1.31 eV off (root mean square), where 0.5 was allowed and predicting no change gives 1.28. The values were 1.0 eV off, and the worst, one each of TiO₂ and ZnO, 2.5 eV. Three changes of channel on silica were 0.95 eV off, against 0.57. Six conduction edges by internal photoemission were from 0.4 eV too low to 1.4 eV too high. These figures are from before hydrogen was tethered to the anions in the melt. The channel's gap, which the barrier for electrons subtracts, is unchecked, as are the density, the permittivity and the bonds.", "properties": {}}, "caveats": ["A stack has a gap if r²SCAN gives it over 0.3 eV at its one k-point. The others are averaged in, and the mean is unsound if they are the majority.", "By our own rule, a cell is partly crystallised if its cations' strongest Bragg peak is over half a perfect crystal's. Glassy ones have 0.15 to 0.4 of it, and some lie between.", "The hybrid's gaps of these glasses can miss those of real films by about 2 eV either way. Silica's is 9.9 eV against a measured 8.9 (Afanas'ev and Stesmans, 2000).", "The quick quench leaves defects in some films, such as molecules of water, or silicon with under four anions."], "caution": "Some of these results are doubtful; see the notes after them.", "this_stack": {"electron_barrier_ev": 3.64, "hole_barrier_ev": 4.302, "r2scan_gap_at_one_k_point_ev": 2.476}, "mean_of_all_stacks": {"electron_barrier_ev": 3.262, "hole_barrier_ev": 4.68, "percent_with_a_gap": 100.0}, "stacks_in_the_mean": "7 of 16", "partly_crystallised": false, "strongest_bragg_peak_of_the_cations": 0.145, "closest_pair_across_without_hydrogen": {"atoms": "S–B", "angstrom": 3.04}, "hydrogens_on_no_anion": 0, "oxygens_with_two_or_more_hydrogens": 2, "quench_ps": 14.7, "structure_from_learned_potential": {"lattice_angstrom": [[10.97, 0.0, 0.0], [-5.485, 9.5, 0.0], [0.0, 0.0, 27.082]], "sites_fractional": [["W", 0.1795, 0.6708, 0.0529], ["S", 0.8468, 0.3387, 0.9955], ["S", 0.8458, 0.3387, 0.1102], ["W", 0.3467, 0.0045, 0.0524], ["S", 0.0133, 0.6711, 0.9948], ["S", 0.0134, 0.6725, 0.1102], ["W", 0.1801, 0.1711, 0.0527], ["S", 0.8467, 0.8379, 0.9944], ["S", 0.8464, 0.8383, 0.1097], ["W", 0.346, 0.5043, 0.053], ["S", 0.0139, 0.1724, 0.9955], ["S", 0.012, 0.1701, 0.1104], ["W", 0.5123, 0.8374, 0.0522], ["S", 0.1795, 0.5044, 0.9951], ["S", 0.1801, 0.5053, 0.111], ["W", 0.5134, 0.338, 0.0527], ["S", 0.1804, 0.0046, 0.9946], ["S", 0.1802, 0.0045, 0.1099], ["W", 0.6794, 0.6709, 0.0522], ["S", 0.3466, 0.3379, 0.9951], ["S", 0.3462, 0.3375, 0.1106], ["W", 0.8464, 0.0044, 0.0521], ["S", 0.5121, 0.6705, 0.9947], ["S", 0.5137, 0.6724, 0.1101], ["W", 0.6794, 0.1716, 0.0526], ["S", 0.3449, 0.8364, 0.9952], ["S", 0.3471, 0.8387, 0.1103], ["W", 0.8467, 0.5055, 0.0527], ["S", 0.5135, 0.1717, 0.9949], ["S", 0.513, 0.1711, 0.1103], ["W", 0.0133, 0.838, 0.0523], ["S", 0.68, 0.5042, 0.9947], ["S", 0.6801, 0.5059, 0.1101], ["W", 0.0136, 0.3387, 0.0532], ["S", 0.6793, 0.0053, 0.9946], ["S", 0.6803, 0.0041, 0.1092], ["O", 0.3155, 0.5605, 0.4695], ["B", 0.6344, 0.1884, 0.4836], ["O", 0.2261, 0.2786, 0.5], ["B", 0.0539, 0.5638, 0.2756], ["O", 0.837, 0.2937, 0.2287], ["O", 0.5303, 0.3534, 0.6264], ["O", 0.967, 0.3621, 0.6074], ["O", 0.2173, 0.5111, 0.5999], ["O", 0.6646, 0.609, 0.237], ["O", 0.7881, 0.6006, 0.7955], ["B", 0.0246, 0.5332, 0.8386], ["B", 0.1673, 0.0813, 0.6109], ["O", 0.95, 0.5508, 0.3075], ["B", 0.5847, 0.3019, 0.7241], ["Al", 0.2095, 0.3824, 0.4563], ["O", 0.0759, 0.3415, 0.2327], ["B", 0.6815, 0.6717, 0.6916], ["B", 0.9795, 0.8483, 0.2257], ["B", 0.6165, 0.4563, 0.6565], ["O", 0.7619, 0.4619, 0.2184], ["O", 0.2468, 0.08, 0.6519], ["B", 0.7873, 0.3652, 0.8773], ["O", 0.9282, 0.4673, 0.8755], ["O", 0.816, 0.1949, 0.3987], ["B", 0.6874, 0.4591, 0.3893], ["O", 0.4406, 0.0563, 0.5974], ["B", 0.9403, 0.0314, 0.2677], ["O", 0.0441, 0.9375, 0.7005], ["B", 0.4823, 0.0278, 0.2472], ["O", 0.0147, 0.1295, 0.543], ["B", 0.7982, 0.0227, 0.6483], ["O", 0.2379, 0.1668, 0.5728], ["O", 0.147, 0.0234, 0.8488], ["B", 0.2467, 0.8581, 0.7563], ["O", 0.973, 0.7203, 0.7381], ["O", 0.5916, 0.3039, 0.7772], ["Al", 0.22, 0.5967, 0.7798], ["B", 0.9499, 0.4232, 0.5656], ["O", 0.4099, 0.7703, 0.3464], ["O", 0.1049, 0.2156, 0.7283], ["B", 0.1812, 0.9825, 0.6925], ["O", 0.7641, 0.5789, 0.4156], ["B", 0.7194, 0.0774, 0.4226], ["O", 0.7205, 0.327, 0.4683], ["O", 0.5054, 0.4898, 0.8229], ["O", 0.6068, 0.0599, 0.2098], ["O", 0.4038, 0.6108, 0.7816], ["B", 0.9104, 0.6259, 0.7764], ["B", 0.9375, 0.8098, 0.716], ["B", 0.9326, 0.2481, 0.2391], ["O", 0.2837, 0.3576, 0.784], ["O", 0.6795, 0.389, 0.8715], ["O", 0.7515, 0.4139, 0.357], ["Al", 0.4484, 0.1741, 0.6402], ["B", 0.7748, 0.5961, 0.2237], ["O", 0.3172, 0.3695, 0.4035], ["O", 0.1597, 0.5653, 0.8413], ["O", 0.0439, 0.3189, 0.4338], ["O", 0.5094, 0.527, 0.4523], ["O", 0.7011, 0.9516, 0.4058], ["O", 0.2253, 0.8642, 0.4047], ["B", 0.2773, 0.8048, 0.5176], ["O", 0.8035, 0.783, 0.7082], ["B", 0.1327, 0.7904, 0.4419], ["O", 0.9369, 0.1619, 0.8832], ["B", 0.2033, 0.8892, 0.3573], ["Al", 0.6435, 0.4594, 0.8203], ["O", 0.2236, 0.8943, 0.8028], ["O", 0.3509, 0.4706, 0.2299], ["O", 0.5462, 0.7581, 0.4578], ["O", 0.4912, 0.9268, 0.2792], ["Al", 0.5073, 0.5062, 0.2652], ["O", 0.6674, 0.9365, 0.6685], ["O", 0.6721, 0.5991, 0.6494], ["O", 0.5562, 0.1693, 0.524], ["O", 0.144, 0.4431, 0.7453], ["O", 0.7824, 0.1035, 0.8179], ["O", 0.0254, 0.0007, 0.6112], ["O", 0.5418, 0.3899, 0.3901], ["B", 0.4827, 0.7004, 0.341], ["O", 0.5058, 0.1802, 0.7015], ["B", 0.8673, 0.4339, 0.2235], ["O", 0.9738, 0.4282, 0.3744], ["O", 0.3622, 0.9456, 0.5184], ["B", 0.5119, 0.6959, 0.7475], ["B", 0.102, 0.038, 0.3378], ["O", 0.2631, 0.9453, 0.7163], ["B", 0.8913, 0.4637, 0.3479], ["O", 0.7572, 0.2277, 0.8854], ["B", 0.2568, 0.0023, 0.2318], ["O", 0.8655, 0.5661, 0.4917], ["B", 0.4631, 0.4304, 0.4159], ["B", 0.1609, 0.1929, 0.5369], ["B", 0.1022, 0.3939, 0.619], ["O", 0.1812, 0.586, 0.287], ["O", 0.8826, 0.114, 0.2526], ["O", 0.6884, 0.0757, 0.7387], ["O", 0.9038, 0.709, 0.2141], ["O", 0.903, 0.1108, 0.6792], ["Al", 0.2534, 0.4789, 0.2836], ["O", 0.2924, 0.7207, 0.552], ["B", 0.6762, 0.0876, 0.7882], ["O", 0.5583, 0.6281, 0.7183], ["O", 0.3552, 0.9684, 0.219], ["B", 0.2483, 0.0197, 0.8218], ["O", 0.8199, 0.0133, 0.5989], ["O", 0.2023, 0.1483, 0.3652], ["B", 0.0393, 0.2104, 0.6848], ["O", 0.5559, 0.8342, 0.7464], ["O", 0.2934, 0.1298, 0.2538], ["B", 0.1768, 0.3423, 0.7522], ["O", 0.3746, 0.1426, 0.8128], ["O", 0.4764, 0.3467, 0.2849], ["O", 0.9868, 0.5647, 0.7928], ["B", 0.2405, 0.2859, 0.3609], ["B", 0.7995, 0.427, 0.5028], ["O", 0.9938, 0.7484, 0.4336], ["B", 0.1952, 0.5867, 0.5634], ["O", 0.4372, 0.9885, 0.9027], ["O", 0.0655, 0.5234, 0.541], ["O", 0.1198, 0.9081, 0.2207], ["B", 0.3974, 0.8629, 0.3157], ["B", 0.6109, 0.8133, 0.4141], ["B", 0.434, 0.2148, 0.2698], ["B", 0.8742, 0.6298, 0.4475], ["O", 0.5216, 0.1609, 0.2689], ["B", 0.4534, 0.0533, 0.5483], ["O", 0.6343, 0.0793, 0.4591], ["B", 0.9506, 0.0466, 0.583], ["B", 0.453, 0.6148, 0.4615], ["O", 0.0083, 0.0599, 0.3111], ["O", 0.009, 0.5343, 0.2262], ["O", 0.1219, 0.3052, 0.6488], ["O", 0.0961, 0.9121, 0.341], ["B", 0.3988, 0.4799, 0.7972], ["O", 0.2919, 0.895, 0.3213], ["B", 0.9439, 0.313, 0.404], ["O", 0.5837, 0.7213, 0.3739], ["O", 0.1738, 0.7497, 0.4826], ["O", 0.8202, 0.3827, 0.548], ["O", 0.265, 0.7492, 0.749], ["O", 0.4429, 0.5957, 0.3051], ["O", 0.9123, 0.9217, 0.2377], ["B", 0.5019, 0.1673, 0.7989], ["O", 0.2052, 0.3445, 0.3253], ["B", 0.8256, 0.1654, 0.8634], ["B", 0.6385, 0.9483, 0.7166], ["O", 0.6578, 0.4304, 0.7031], ["O", 0.5565, 0.0831, 0.8069], ["H", 0.6852, 0.1571, 0.2166], ["H", 0.6431, 0.9988, 0.2193], ["H", 0.307, 0.3924, 0.2074], ["H", 0.0829, 0.4245, 0.216], ["H", 0.1686, 0.1169, 0.8579], ["H", 0.9662, 0.2093, 0.9147], ["H", 0.5247, 0.0622, 0.8893], ["H", 0.4, 0.9163, 0.8778]]}, "structure_after_r2scan": {"lattice_angstrom": [[10.97, 0.0, 0.0], [-5.485, 9.5, 0.0], [0.0, 0.0, 27.082]], "sites_fractional": [["W", 0.2334, 0.718, 0.0587], ["S", 0.9003, 0.3847, 0.0012], ["S", 0.8999, 0.385, 0.1167], ["W", 0.4004, 0.0512, 0.0588], ["S", 0.0671, 0.7184, 0.0007], ["S", 0.0674, 0.7181, 0.1169], ["W", 0.2338, 0.2175, 0.0589], ["S", 0.9005, 0.8849, 0.0008], ["S", 0.9, 0.8843, 0.1168], ["W", 0.4001, 0.5513, 0.0591], ["S", 0.0672, 0.2184, 0.0012], ["S", 0.0672, 0.2176, 0.117], ["W", 0.5661, 0.8838, 0.059], ["S", 0.2334, 0.551, 0.001], ["S", 0.2335, 0.5518, 0.1171], ["W", 0.5669, 0.3841, 0.0587], ["S", 0.2333, 0.0509, 0.001], ["S", 0.234, 0.0511, 0.1168], ["W", 0.7333, 0.7182, 0.0586], ["S", 0.4002, 0.3845, 0.001], ["S", 0.4006, 0.3842, 0.1168], ["W", 0.9003, 0.051, 0.059], ["S", 0.5661, 0.7176, 0.0009], ["S", 0.5669, 0.7178, 0.1171], ["W", 0.7332, 0.2179, 0.0592], ["S", 0.4003, 0.8851, 0.0006], ["S", 0.3996, 0.8839, 0.1167], ["W", 0.9008, 0.5522, 0.0588], ["S", 0.5675, 0.2177, 0.001], ["S", 0.5664, 0.2178, 0.1171], ["W", 0.067, 0.8844, 0.059], ["S", 0.7336, 0.5513, 0.0007], ["S", 0.7331, 0.5516, 0.116], ["W", 0.0671, 0.3849, 0.0591], ["S", 0.7327, 0.0511, 0.0015], ["S", 0.7339, 0.0508, 0.1168], ["O", 0.3223, 0.6166, 0.4584], ["B", 0.6886, 0.181, 0.4925], ["O", 0.228, 0.3475, 0.5046], ["B", 0.0456, 0.5686, 0.2735], ["O", 0.81, 0.27, 0.2364], ["O", 0.5032, 0.3123, 0.613], ["O", 0.9696, 0.3613, 0.6313], ["O", 0.2154, 0.4881, 0.6102], ["O", 0.6363, 0.5855, 0.2377], ["O", 0.7875, 0.5604, 0.7769], ["B", 0.0168, 0.51, 0.8211], ["B", 0.1531, 0.081, 0.5946], ["O", 0.9603, 0.5894, 0.3055], ["B", 0.5471, 0.2697, 0.714], ["Al", 0.2127, 0.4347, 0.4548], ["O", 0.0494, 0.3227, 0.241], ["B", 0.6524, 0.6419, 0.6754], ["B", 0.9493, 0.8283, 0.2329], ["B", 0.5751, 0.4194, 0.6438], ["O", 0.7373, 0.4403, 0.2254], ["O", 0.2259, 0.0512, 0.6316], ["B", 0.779, 0.3497, 0.8668], ["O", 0.9151, 0.4514, 0.8559], ["O", 0.8302, 0.2371, 0.3893], ["B", 0.6824, 0.4846, 0.3958], ["O", 0.4261, 0.0127, 0.5904], ["B", 0.9162, 0.0113, 0.2791], ["O", 0.0196, 0.8853, 0.6745], ["B", 0.4471, 0.0028, 0.2557], ["O", 0.0142, 0.1867, 0.5447], ["B", 0.7941, 0.0203, 0.6468], ["O", 0.2282, 0.1848, 0.562], ["O", 0.1329, 0.9525, 0.8373], ["B", 0.2255, 0.8144, 0.7282], ["O", 0.9517, 0.6657, 0.7115], ["O", 0.5643, 0.2725, 0.7665], ["Al", 0.2037, 0.5683, 0.7639], ["B", 0.9425, 0.4204, 0.5912], ["O", 0.3725, 0.7352, 0.3506], ["O", 0.1071, 0.1773, 0.7285], ["B", 0.1574, 0.9366, 0.6664], ["O", 0.7308, 0.5265, 0.442], ["B", 0.7531, 0.1104, 0.4123], ["O", 0.7761, 0.3245, 0.4898], ["O", 0.5207, 0.4963, 0.8082], ["O", 0.5726, 0.0361, 0.2174], ["O", 0.3939, 0.5946, 0.7698], ["B", 0.9039, 0.5842, 0.754], ["B", 0.9152, 0.7588, 0.6929], ["B", 0.9066, 0.2261, 0.2478], ["O", 0.2918, 0.3431, 0.7784], ["O", 0.666, 0.3645, 0.8586], ["O", 0.7645, 0.4989, 0.3562], ["Al", 0.4286, 0.1358, 0.6291], ["B", 0.7501, 0.5753, 0.2278], ["O", 0.3089, 0.3887, 0.4057], ["O", 0.1524, 0.547, 0.8266], ["O", 0.0465, 0.3631, 0.4323], ["O", 0.5123, 0.5786, 0.4405], ["O", 0.7239, 0.9919, 0.3858], ["O", 0.1999, 0.8428, 0.4181], ["B", 0.2838, 0.7754, 0.5214], ["O", 0.7831, 0.7394, 0.6909], ["B", 0.1114, 0.7641, 0.4553], ["O", 0.8791, 0.0918, 0.8924], ["B", 0.1806, 0.8755, 0.3712], ["Al", 0.6387, 0.4375, 0.8059], ["O", 0.1849, 0.8485, 0.7719], ["O", 0.3231, 0.4423, 0.2329], ["O", 0.5514, 0.8085, 0.4372], ["O", 0.4546, 0.9015, 0.2874], ["Al", 0.4818, 0.4834, 0.2674], ["O", 0.6601, 0.9409, 0.6646], ["O", 0.6293, 0.56, 0.6343], ["O", 0.5943, 0.1309, 0.5296], ["O", 0.1389, 0.4051, 0.7357], ["O", 0.7807, 0.1033, 0.8181], ["O", 0.0107, 0.0052, 0.5935], ["O", 0.5382, 0.421, 0.3883], ["B", 0.4671, 0.6942, 0.3362], ["O", 0.4795, 0.1461, 0.6913], ["B", 0.8414, 0.4101, 0.2287], ["O", 0.9687, 0.4828, 0.3802], ["O", 0.3999, 0.9032, 0.5125], ["B", 0.4995, 0.6866, 0.7361], ["B", 0.0891, 0.0383, 0.3492], ["O", 0.241, 0.894, 0.686], ["B", 0.898, 0.5227, 0.349], ["O", 0.7613, 0.2265, 0.8878], ["B", 0.2244, 0.9841, 0.2376], ["O", 0.8508, 0.5563, 0.5157], ["B", 0.4571, 0.4617, 0.4124], ["B", 0.1586, 0.242, 0.5355], ["B", 0.1017, 0.3744, 0.6316], ["O", 0.1715, 0.5843, 0.2828], ["O", 0.8597, 0.0928, 0.2616], ["O", 0.6872, 0.0692, 0.7382], ["O", 0.8788, 0.6902, 0.2188], ["O", 0.8998, 0.0704, 0.6812], ["Al", 0.2284, 0.4636, 0.2844], ["O", 0.2928, 0.69, 0.5573], ["B", 0.6739, 0.0812, 0.7879], ["O", 0.5368, 0.6232, 0.7015], ["O", 0.3198, 0.9437, 0.2276], ["B", 0.2214, 0.963, 0.8008], ["O", 0.8179, 0.043, 0.5971], ["O", 0.1911, 0.1564, 0.3736], ["B", 0.0361, 0.17, 0.686], ["O", 0.5502, 0.8259, 0.7414], ["O", 0.2631, 0.1107, 0.2607], ["B", 0.1787, 0.3117, 0.7477], ["O", 0.3444, 0.0881, 0.7917], ["O", 0.4488, 0.3268, 0.2909], ["O", 0.9899, 0.5338, 0.7713], ["B", 0.2229, 0.2918, 0.3664], ["B", 0.8073, 0.4203, 0.5273], ["O", 0.9688, 0.7066, 0.4466], ["B", 0.1897, 0.5679, 0.5767], ["O", 0.4077, 0.0859, 0.8982], ["O", 0.0524, 0.5183, 0.563], ["O", 0.0886, 0.8987, 0.2228], ["B", 0.3611, 0.8357, 0.3242], ["B", 0.6254, 0.855, 0.3944], ["B", 0.4036, 0.1935, 0.2768], ["B", 0.853, 0.5979, 0.4679], ["O", 0.4885, 0.1363, 0.2775], ["B", 0.474, 0.0121, 0.5447], ["O", 0.697, 0.0945, 0.4582], ["B", 0.9454, 0.0781, 0.5772], ["B", 0.4579, 0.669, 0.4467], ["O", 0.9933, 0.052, 0.3209], ["O", 0.9831, 0.5093, 0.2278], ["O", 0.1151, 0.2649, 0.649], ["O", 0.0821, 0.9134, 0.3582], ["B", 0.403, 0.4737, 0.7866], ["O", 0.2617, 0.8739, 0.3337], ["B", 0.9483, 0.3607, 0.4023], ["O", 0.5989, 0.7604, 0.3555], ["O", 0.1585, 0.738, 0.4981], ["O", 0.8108, 0.3821, 0.5759], ["O", 0.2542, 0.7105, 0.7254], ["O", 0.4213, 0.5781, 0.3059], ["O", 0.881, 0.8919, 0.2534], ["B", 0.4815, 0.1348, 0.7887], ["O", 0.1774, 0.3417, 0.3312], ["B", 0.8069, 0.142, 0.8672], ["B", 0.6333, 0.9446, 0.7138], ["O", 0.6024, 0.3989, 0.6935], ["O", 0.5507, 0.0706, 0.8057], ["H", 0.654, 0.1306, 0.2253], ["H", 0.6052, 0.9699, 0.2232], ["H", 0.2765, 0.3609, 0.212], ["H", 0.0502, 0.4017, 0.2228], ["H", 0.1743, 0.0335, 0.8587], ["H", 0.9032, 0.1292, 0.9254], ["H", 0.5083, 0.1507, 0.8967], ["H", 0.3998, 0.9939, 0.8984]]}, "definitions": "The barrier for holes is the channel's valence edge less the insulator's, and that for electrons is the insulator's conduction edge less the channel's. By our own rule, the glass's valence edge passes over one filled level for every 20 anions, which in oxides usually puts it 0.2 to 0.7 eV under the highest, and with nitrogen can put it further. Its conduction edge passes over up to as many empty levels that are spread over fewer than ten atoms.", "notes_on_the_results": {"caveats": ["The barriers rest on the dipoles of the film's faces, which the potential and the assumed amount of hydrogen set, and the standard errors leave that out. The potential feels no long-range field, and nothing keeps a film unpolarised. So a stack's barriers are for the film's middle, between faces whose own can differ by up to 1 eV in the stacks that count. An insulator that is grown on a sheet may meet it quite differently, and its screening of the sheet's gap isn't included."]}, "run_times": ["r²SCAN and HSE06 on the channel in our DFT code, 2 runs (3 to 12 atoms): 22 to 28 s each on 16 vCPUs (AMD EPYC, Intel Xeon).", "melt, quench and vibrations of the glass with PET-MAD, 6 runs (130 atoms): 1,109 to 1,446 s each on 4 vCPUs (Intel Xeon).", "r²SCAN relaxation of the glass in our DFT code, 6 runs (130 atoms): 233 to 2,054 s each on 16 vCPUs (AMD EPYC, Intel Xeon).", "levels of the glass in our DFT code, once with HSE06 and twice with dielectric-dependent PBE0, 6 runs (130 atoms): 219 to 491 s each on 16 vCPUs (AMD EPYC, Intel Xeon).", "melt and quench of the film with PET-MAD, 16 runs (157 atoms): 1,131 to 3,409 s each on 4 vCPUs (AMD EPYC, Intel Xeon).", "relaxation of the sheet on the film with PET-MAD and D3, 16 runs (193 atoms): 766 to 889 s each on 4 vCPUs (AMD EPYC).", "r²SCAN+rVV10 relaxation of the stack in our DFT code, 16 runs (193 atoms): 57 to 166 s each on 16 vCPUs (AMD EPYC, Intel Xeon)."]}